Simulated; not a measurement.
{"formula": "K4Al3Si3O12Cl", "space_group": "P-43n", "property": "relaxed structure and formation energy", "method": {"name": "r²SCAN", "program": "dft", "known_error": "On oxides and halides in our tests, it missed measured formation enthalpies by 0.07 eV per atom and volumes by 1% on average. Its competing phases and elements may have used one too. Put on one zero, their energies agreed within 0.13 meV per atom in nine of ten, but about one magnetic run in fifty ended in another state."}, "notes": ["A learned potential took the relaxation's first steps, and DFT finished it. No distortion of lower symmetry was looked for, except any that an order of spins or orbitals brings, so the crystal may be unstable against one.", "The hull is built from a list of measured and predicted phases of these elements, in the same method. Most of those were relaxed by a learned potential and then loosely by DFT, which in a few left the potential's cell as it was.", "Our list of phases has no other structure of this formula, so none was compared.", "The gap in r²SCAN is typically 20 to 30% too narrow, by our tests."], "structure": {"cell": {"a": 9.283}, "sites": [["K", "8e", 0.1878, 0.1878, 0.1878], ["Al", "6c", 0.25, 0.5, 0], ["Si", "6d", 0.25, 0, 0.5], ["O", "24i", 0.0207, 0.3557, 0.6536], ["Cl", "2a", 0, 0, 0]], "relaxed_in": "r²SCAN", "before_relaxation": {"source": "a calculated one from the Materials Project", "space_group": "P-43n", "cell": {"a": 9.37}, "sites": [["K", "8e", 0.1864, 0.1864, 0.1864], ["Al", "6c", 0.25, 0.5, 0], ["Si", "6d", 0.25, 0, 0.5], ["O", "24i", 0.0212, 0.3557, 0.6536], ["Cl", "2a", 0, 0, 0]]}}, "values": {"formation_energy_eV_per_atom": -2.953, "energy_above_hull_meV_per_atom": 3, "cohesive_energy_eV_per_atom": 5.72, "band_gap_eV": 5.2, "gap_is_direct": true, "least_direct_gap_eV": 5.2, "density_g_per_cm3": 2.28, "volume_Å3_per_atom": 17.39, "magnetic_order": "none", "dimensions_of_bonding": 3, "is_polar": false, "nearest_neighbours_Å": {"Si–O": 1.62, "Al–O": 1.74, "K–O": 2.75, "K–Cl": 3.02}, "neighbours": {"K": "6 O (3 at 2.75 and 3 at 2.89 Å) and 1 Cl at 3.02 Å", "Al": "4 O at 1.74 Å [AlO₄ tetrahedron]", "Si": "4 O at 1.62 Å [SiO₄ tetrahedron]", "O": "1 Si at 1.62 Å, 1 Al at 1.74 Å (Si–O–Al 155°) and 2 K at 2.75 and 2.89 Å", "Cl": "4 K at 3.02 Å"}, "shortest_distances_of_other_pairs_Å": {"Al–Si": 3.28, "K–Al": 3.43, "K–Si": 3.43}, "lowest_mixture_of_other_formulas": [{"formula": "KAlSiO4", "space_group": "P31c", "share_of_atoms": 0.913, "formation_energy_eV_per_atom": -3.024, "structure_is_from": "the Materials Project"}, {"formula": "KCl", "space_group": "Fm-3m", "share_of_atoms": 0.087, "formation_energy_eV_per_atom": -2.238, "structure_is_from": "the Materials Project"}], "energy_above_that_mixture_meV_per_atom": 3}, "notes_on_the_results": {"notes": ["Through its 4 O, Al shares corners with 4 Si. Through its 4 O, Si shares corners with 4 Al. That count leaves out K and Cl.", "The formation energy is relative to bcc K, fcc Al, diamond Si, O₂ molecules and Cl₂ molecules.", "The relaxed crystal is itself among the listed phases, one from the Materials Project, and the Materials Project or the COD lists a sample in its space group.", "No moments survive from a start with parallel spins.", "The band gap is direct, at Γ."]}, "run_times": {"relaxation_and_ground_state": ["The learned potential PET-MAD, first guess at the structure, which DFT may not use (46 atoms): 12 s on 4 vCPUs (Intel Xeon).", "r²SCAN single point, 2 runs (46 atoms): 17 s (3×3×3 k-mesh, spin-polarised) and 17 s (54 k-points) on 16 vCPUs (AMD EPYC).", "r²SCAN relaxation (46 atoms, 3×3×3 k-mesh, 3 steps): 16 s on 16 vCPUs (AMD EPYC).", "r²SCAN single point with band energies, 3 runs (46 atoms, 3×3×3 k-mesh): from 12 s (bands at 3 k-points) to 36 s (bands at 26 k-points) on 16 vCPUs (AMD EPYC), summing to 79 s.", "Together these used 35 vCPU-minutes."]}}